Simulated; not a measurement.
{"formula": "ZnSc2O4", "space_group": "Fd-3m", "property": "point defect", "of": {"defect": "Zr on Sc's site"}, "method": {"name": "r²SCAN supercell at one k-point, searched from several starting structures in PBEsol, corrected for its size, and set against HSE06's band edges", "program": "VASP 6.6.1, with our DFT code for the band edges and the permittivity, and pydefect 0.10.1 for the correction", "known_error": "Twenty donors' levels were 0.15 eV from measured ones on average, but the seven deeper than 0.1 eV were 0.4 off and the worst 1.4; formation energies were 0.5 eV off for Schottky and Frenkel pairs, nearly all in halides, and a like calculation of neutral oxygen vacancies was 0.8 eV off."}, "notes": ["Charges from +1 to −1 were calculated, in a supercell of 84 atoms whose images lie 10.7 Å apart. There, at one mean-value k-point, away from Γ, VASP relaxed nine defect structures with PBEsol, and then, with r²SCAN, the best at each charge that the defect held. A relaxation stops, often at its first step in the second functional, once it is predicted to gain under 4 meV more in the first or 8 meV in the second, and that gain is counted. One that runs out of steps may have up to 50 meV left. The size correction (after Kumagai and Oba) uses a static permittivity of 15.5.", "The remaining notes are on the crystal's structure and ground state.", "The gap in r²SCAN is typically 20 to 30% too narrow, by our tests."], "caution": "Some of these results are doubtful; see the notes after them.", "structure": {"origin_choice": 2, "cell": {"a": 8.727}, "sites": [["Zn", "8a", 0.125, 0.125, 0.125], ["Sc", "16d", 0.5, 0.5, 0.5], ["O", "32e", 0.2587, 0.2587, 0.2587]], "relaxed_in": "r²SCAN", "starting_structure": "a calculated one from the Open Quantum Materials Database"}, "values": {"host_band_gap_eV": 4.88, "stable_charges": [1, 0], "further_charges_may_be_stable": true, "transition_levels": [{"charges": "+1/0", "above_valence_band_eV": null, "below_conduction_band_eV": null}], "formation_energy_with_fermi_level_at_valence_band_top_eV": {"+1": -2.93, "0": null}, "formation_energy_with_fermi_level_in_mid_gap_eV": -0.49, "growth_for_these_energies": {"favours_the_defect": "most", "chemical_potentials_from_elements_at_0_K_eV": {"Zr": -4.68, "Sc": -4.73}, "in_equilibrium_with": ["the phases into which the crystal would decompose, in its place", "elemental Zn", "solid Sc₂O₃ from the Materials Project", "solid ZnO from the Materials Project", "solid ZrO₂ from the Materials Project"]}, "unpaired_electrons": {"+1": 0, "0": 1}}, "ground_state": {"method": "r²SCAN", "program": "our DFT code", "energy_above_hull_meV_per_atom": 41, "magnetic_order": "none"}, "notes_on_the_results": {"notes": ["Aligned by the mean electrostatic potential, HSE06's valence-band top lies 0.75 eV below r²SCAN's, and its conduction-band bottom 0.47 eV above r²SCAN's, whose gap is 3.66 eV with the supercell's settings. Unless it is said below, a deep level stays put while those edges move, so its depth changes by that edge's shift.", "It isn't known whether the defect can turn negative.", "At a charge of +1, it has 6 O at 2.10 Å, where Sc had 6 O at 2.11 Å. At a charge of 0 the defect has the localised electron. 39% of its orbital is on one Zr, with 6% on one Sc nearby. The Zr's 6 bonds to O, of 2.10 Å, lengthen by 0.05 Å.", "These energies put the crystal 41 meV per atom above its competing phases of other formulas, so it is taken as level with them, which narrows the chemical potentials' range or fixes them.", "Where Zr has a partly filled d or f shell, its levels are less sure, since r²SCAN misplaces such a shell. At a charge of −1 the extra electrons spread widely from each of the search's usual starting structures that settled in PBEsol, whose conduction band lies too low. So three distorted starting structures were relaxed again at a k-point where that band lies 0.48 eV higher. None gave a settled structure with those electrons localised in the gap. A DX centre isn't ruled out.", "These further numbers aren't settled. The distortion that traps the electron costs 1.01 eV, so that its light would peak at 3.80 eV.", "At a charge of 0 the electron is loosely trapped. In our tests such ones came out up to 1.1 eV deeper than in HSE06, so that charge's energy and levels aren't settled.", "These numbers aren't settled, and are only for information. With the Fermi level at the valence-band top, the formation energy came out at 1.87 eV at a charge of 0. A localised carrier's energy is from an orbital of the distorted cell without it, and moves with its band edge from r²SCAN to HSE06. Counted from the valence-band top, the runs put the level (+1/0) at 4.80 eV.", "O₂ is taken as no richer than at 1000 K and 1 bar, and all else is at 0 K. With the Fermi level less than 2.93 eV above the valence-band top its energy is below zero, so it would form until it had pushed the Fermi level back.", "Only the nearest neighbours are listed, so longer bonds may be left out. HSE06 often makes so wide a gap too narrow, by a few tenths of an eV or, in the widest, by over 2 eV, so levels may lie further from one edge or both than is given, and one just inside the true gap may be missed. The edges' error also passes into the formation energies of charged states, and of those with a shallow or localised carrier."]}, "run_times": {"this_property": ["Our DFT code, r²SCAN single point (14 atoms, 4×4×4 k-mesh): 3 s on 4 vCPUs (AMD EPYC 9R45).", "Our DFT code, HSE06 single point (14 atoms, 3×3×3 k-mesh): 9 s on 16 vCPUs (AMD EPYC).", "Our DFT code, r²SCAN single point with band energies (14 atoms, 5×5×5 k-mesh, bands at 4 k-points): 6 s on 4 vCPUs (Intel Xeon Platinum 8375C).", "Our DFT code, r²SCAN DFPT Γ-point phonons, permittivity and Born charges with their ground state (14 atoms, 4×4×4 k-mesh, further k-points of its own for the field's response): 87 s on 4 vCPUs (Intel Xeon Platinum 8375C).", "pydefect, finite-size charge corrections, 12 runs: 2 to 3 s each on 4 vCPUs (AMD EPYC), summing to 25 s.", "Its runs, timed or not, include those on the perfect crystal, and any on an element, but not those behind its hull of competing phases."]}}